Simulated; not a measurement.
{"fragment": "NO", "formula": "NO", "face": "ε-TaN(10-11)", "about": "Part of a network of reactions for the thermal atomic layer deposition of TaN on itself. The slab was cut from the crystal at rev-vdW-DF2's lattice (a = 5.210, c = 2.913 Å), and is 9.2 Å thick, with its lowest 58% of atoms held and N outermost. In rev-vdW-DF2 it had the lowest surface energy of 12 endings with the film's own formula, of 4 low-index faces that aren't polar, each in its smallest cell. In rev-vdW-DF2's tests of this slab with Cl, CO and an adatom, a finer k-mesh than the energies' moved an energy of adsorption by up to 0.02 eV (0.7%), a wider cell (where the site was the same) by 0.006 eV (0.3%), and more held layers by 0.03 eV (1.1%), where the percentages are of those energies' mean size. Vibrations are taken on a rigid slab, so by the reduced mass the stretch of a bond to one of its N, other than H's, can be a quarter or more too low. The film is taken to be this form of the crystal, though it may grow in another, or be amorphous.", "method": "Plane-wave PAW DFT. rev-vdW-DF2 made the structures and vibrations, from starts that learned potentials proposed, and r²SCAN+rVV10, optB88-vdW and RPBE are single points on those structures. optB88-vdW is close kin to rev-vdW-DF2, so their agreement shows little, and RPBE has no dispersion, so it binds large fragments too weakly. A star marks what is adsorbed. Each fragment is alone in its cell on a clean face, where a film that grows is crowded and rough. Energies are electronic, with no zero-point energy unless they say so. The slab is Ta48N48, with its lowest 56 atoms held, in a cell of 1.12 nm² by 22.5 Å, with a dipole correction. Its k-mesh is 2×2 shifted for structures and 3×3 shifted for energies, which are extrapolated from a Gaussian smearing of 0.2 eV. Each energy had a search for lower electronic states. rev-vdW-DF2's also tested for a magnet, and the other methods have spin only where it found one. Free molecules and solids were relaxed in rev-vdW-DF2 too, in cells and meshes of their own, and each method has one cutoff for them and the slab. Atoms count as bonded within 1.22 times the sum of their covalent radii plus 0.1 Å, and hollows of different stacking aren't told apart. Wavenumbers are with the slab held still, so by the reduced mass the stretch of a bond to one of its atoms is too low, by up to about half where that atom is much the lighter.", "search": "The learned potential PET-MAD relaxed 40 starts, which were made by docking it at random sites. It then tried 16 changes to the lowest. Another learned potential relaxed 48 more starts. DFT relaxed 4 of the proposed structures.", "known_errors": ["Against 9 binding energies of H, O and small molecules on Ru, Rh and Ir, derived from measurements, the mean absolute error was 0.33 eV (29% of the mean size) in rev-vdW-DF2, 0.49 (43%) in r²SCAN+rVV10, 0.33 (29%) in optB88-vdW and 0.29 (25%) in RPBE. In rev-vdW-DF2, all of them were too strong. RPBE's error is mostly that of NH₃ and two alkanes, which it binds too weakly or not at all. In rev-vdW-DF2, 7 differences between them of over 0.2 eV (0.61 on average) were 25% off, and 100% had the right sign. So rev-vdW-DF2 missed our pass mark (0.2 eV and 25%, with differences under 50% off and 85% right in sign). Trends between faces are barely tested. No measured case had a halogen, a precursor or a large ligand, or was on Mo or a compound.", "A random 75 early fragments were searched again, about three times as hard and from another seed. In rev-vdW-DF2 that found a state over 0.1 eV lower (3% of a mean formation energy) in 6 of them, by at most 0.8 eV. The larger ones among them had had about 50 to 65 starts on PET-MAD, where later ones have 112."], "first_starts_that_became_something_else_on_PET-MAD": {"N* + O*": 6}, "adsorption_energy_eV": {"reaction": "NO(g) → NO*", "unpaired_electrons_in_the_gas": 1, "rev-vdW-DF2": -4.41, "r²SCAN+rVV10": -4.65, "optB88-vdW": -4.46, "RPBE": -3.59, "range": "1.06 eV, 25% of their mean size (0.24 eV without RPBE)", "signs": "agree"}, "formation_energy_eV": {"reaction": "NH3(g) + H2O(g) → NO* + 2.5 H2(g)", "rev-vdW-DF2": -0.19, "r²SCAN+rVV10": -0.19, "optB88-vdW": -0.36, "RPBE": 0.5, "range": "0.86 eV, 277% of their mean size (0.17 eV without RPBE)", "signs": "differ, but only by RPBE's"}, "desorption": {"about": "Whole, by detailed balance with an ideal gas, assuming that every collision sticks with no barrier, on 15 sites a nm². It may react sooner. The adsorbate's atoms vibrate harmonically on a rigid slab, with imaginary modes and those under 50 cm⁻¹ raised to that, which understates the entropy of what is loosely bound.", "°C": [200, 300, 400], "rev-vdW-DF2_zero_point_change_on_adsorbing_eV": 0.05, "free_energy_of_adsorption_at_10_Pa_eV": {"rev-vdW-DF2": [-3.14, -2.87, -2.62], "r²SCAN+rVV10": [-3.38, -3.12, -2.86], "optB88-vdW": [-3.19, -2.93, -2.67], "RPBE": [-2.32, -2.06, -1.8]}, "log10_rate_constant_per_s": {"rev-vdW-DF2": [-29.2, -21.1, -15.5], "r²SCAN+rVV10": [-31.8, -23.3, -17.3], "optB88-vdW": [-29.8, -21.6, -15.9], "RPBE": [-20.6, -14.0, -9.4], "range": [11.2, 9.3, 7.9], "range_without_RPBE": [2.6, 2.2, 1.8]}}, "in_rev-vdW-DF2": {"bonded": "N to 2 Ta; O to 2 Ta", "bonds_to_the_slab_Å": {"N1–Ta(s)": [2.01, 2.09], "O2–Ta(s)": [2.12, 2.2]}, "own_bonds_Å": {"N1–O2": 1.49}, "bader_charge_e": -1.52, "bader_charges_e": {"N1": -0.74, "O2": -0.79}, "work_function_eV": {"clean": 4.28, "with_it": 4.64}, "d_band_centre_of_the_bonded_atoms_when_clean_eV": 0.94, "largest_move_of_a_slab_atom_Å": 0.14, "wavenumbers_cm-1": "232 297 414 455 565 746", "poses_and_their_eV_above_it_on_the_structures_mesh": [["N to 2 Ta; O to 2 Ta", 0.0], ["N to 3 Ta; O to 2 Ta", 0.08], ["N to 2 Ta; O to 3 Ta", 0.24]], "structure_Å": "N1 0.00 0.00 0.54; O2 -1.48 0.11 0.71; Ta(s) 0.72 -0.96 -1.18; Ta(s) -0.58 1.64 -0.47; Ta(s) -2.73 -0.90 -0.80"}, "run_times": ["a search for a fragment's poses with the learned potential PET-MAD (98 atoms): 113 s on 16 vCPUs (AMD EPYC).", "relaxations with a learned potential, and not DFT (98 atoms): 9 s on one shared H100.", "rev-vdW-DF2 relaxation of a slab, 5 runs (96 to 98 atoms): 72 to 198 s each on 16 vCPUs (AMD EPYC, Intel Xeon).", "rev-vdW-DF2 single point on a slab, with a search for lower electronic states, 3 runs (96 to 98 atoms): 37 to 511 s each on 16 vCPUs (AMD EPYC).", "r²SCAN+rVV10 single point on a slab, with a search for lower electronic states, 2 runs (96 to 98 atoms): 242 to 267 s each on 16 vCPUs (AMD EPYC).", "optB88-vdW single point on a slab, with a search for lower electronic states, 2 runs (96 to 98 atoms): 66 to 289 s each on 16 vCPUs (AMD EPYC, Intel Xeon).", "RPBE single point on a slab, with a search for lower electronic states, 2 runs (96 to 98 atoms): 85 to 126 s each on 16 vCPUs (AMD EPYC, Intel Xeon).", "rev-vdW-DF2 force constants of an adsorbate by finite differences in the DFT code (98 atoms): 318 s on 16 vCPUs (AMD EPYC)."]}